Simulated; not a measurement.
{"formula": "Sr3Ga2S6", "space_group": "C2/c", "property": "electronic permittivity and Born charges", "method": {"name": "HSE06 perturbation theory, with the ions held, on the structure from r²SCAN", "program": "dft", "known_error": "In our tests of HSE06 on 19 crystals without moments, the electronic permittivity was typically 2% from the measured one, and at worst 35% too low."}, "notes": ["The indices and the reflectance, at normal incidence, hold well below the gap and above the vibrations, and the polarisability is by Clausius and Mossotti's relation. A single permittivity is a mean over directions, and the single index and the reflectance follow from the mean electronic permittivity. The principal indices are listed lowest first, and the birefringence is their spread.", "Tensors have x along a and y in the plane of a and b, and a Born tensor is that of the atom at its site's listed position, with a row for each direction of the field. An element's sites are numbered in the structure's order.", "The structure's stability wasn't tested in HSE06.", "The remaining notes are on the crystal's structure and ground state.", "The gap in r²SCAN is typically 20 to 30% too narrow, by our tests."], "caution": "Some of these results are doubtful; see the notes after them.", "structure": {"cell": {"a": 8.843, "b": 13.969, "c": 8.815, "beta": 90.31}, "sites": [["Sr", "4e", 0, 0.032, 0.25], ["Sr", "8f", 0.0962, 0.3643, 0.0042], ["Ga", "8f", 0.1819, 0.1615, 0.569], ["S", "8f", 0.0665, 0.139, 0.9672], ["S", "8f", 0.1768, 0.4529, 0.3257], ["S", "8f", 0.2093, 0.3118, 0.6691]], "relaxed_in": "r²SCAN", "starting_structure": "a guess, made by putting other elements into another crystal's structure, and relaxing or resizing it with learned potentials"}, "values": {"electronic_permittivity": 4.55, "refractive_index": 2.13, "principal_refractive_indices": [2.097, 2.136, 2.168], "birefringence": 0.071, "reflectance_below_the_gap": 0.131, "electronic_polarisability_Å3_per_formula_unit": 35.2, "electronic_permittivity_tensor": [[4.7, 0, -0.03], [0, 4.56, 0], [-0.03, 0, 4.4]], "born_charges_e": [{"site": "Sr1", "mean": 2.5, "tensor": [[2.22, 0, -0.03], [0, 2.73, 0], [-0.08, 0, 2.56]]}, {"site": "Sr2", "mean": 2.66, "tensor": [[3.02, 0.27, -0.01], [0.13, 2.38, 0.09], [0.02, 0.26, 2.56]]}, {"site": "Ga", "mean": 2.39, "tensor": [[2.59, 0.05, -0.17], [0.02, 2.5, -0.33], [-0.11, -0.34, 2.09]]}, {"site": "S1", "mean": -2.17, "tensor": [[-2.89, -0.02, -0.16], [0.17, -1.91, 0.02], [-0.12, -0.01, -1.73]]}, {"site": "S2", "mean": -2.08, "tensor": [[-2.13, 0.18, 0.09], [0.29, -2.26, 0.1], [-0.06, 0.27, -1.83]]}, {"site": "S3", "mean": -2.05, "tensor": [[-1.7, -0.25, 0.26], [-0.19, -2.07, -0.14], [0.32, -0.19, -2.37]]}]}, "ground_state": {"method": "r²SCAN", "program": "dft", "energy_above_hull_meV_per_atom": 52, "magnetic_order": "none"}, "notes_on_the_results": {"notes": ["Those differ slightly, which adds to the error of any difference between the runs, and can by itself fail a check.", "The field's k-mesh was a little too coarse. So HSE06's response is corrected by two thirds of the change that r²SCAN shows from that mesh to a converged one, since HSE06's electronic permittivity changed by about that share in our tests. Uncorrected, the mean electronic permittivity is 4.47."]}, "run_times": {"this_property": ["HSE06 single point (22 atoms, 8 k-points): 17 s on 16 vCPUs (Intel Xeon).", "HSE06 DFPT permittivity and Born charges with their ground state (22 atoms, 8 k-points): 11 min on 32 vCPUs (Intel Xeon).", "r²SCAN DFPT permittivity and Born charges with their ground state (22 atoms, 8 k-points): 79 s on 16 vCPUs (Intel Xeon).", "r²SCAN DFPT permittivity and Born charges with their ground state (22 atoms, 16 k-points, further k-points of its own for the field's response): 59 s on 16 vCPUs (Intel Xeon).", "Together these used 6.5 vCPU-hours."]}}